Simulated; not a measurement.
{"formula": "SrCaHf2O6", "space_group": "Pmc2_1", "property": "electronic permittivity and Born charges", "method": {"name": "HSE06 perturbation theory, with the ions held, on the structure from r²SCAN", "program": "dft", "known_error": "In our tests of HSE06 on 19 crystals without moments, the electronic permittivity was typically 2% from the measured one, and at worst 35% too low."}, "notes": ["The indices and the reflectance, at normal incidence, hold well below the gap and above the vibrations, and the polarisability is by Clausius and Mossotti's relation. A single permittivity is a mean over directions, and the single index and the reflectance follow from the mean electronic permittivity. The principal indices are listed lowest first, and the birefringence is their spread.", "Tensors have x along a and y in the plane of a and b, and a Born tensor is that of the atom at its site's listed position, with a row for each direction of the field. An element's sites are numbered in the structure's order.", "The structure's stability wasn't tested in HSE06.", "The values leave out spin–orbit coupling.", "The remaining notes are on the crystal's structure and ground state.", "The gap in r²SCAN is typically 20 to 30% too narrow, by our tests."], "caution": "Some of these results are doubtful; see the notes after them.", "structure": {"cell": {"a": 8.074, "b": 5.661, "c": 5.77}, "sites": [["Sr", "2a", 0, 0.2396, 0], ["Ca", "2b", 0.5, 0.2573, 0.0815], ["Hf", "4c", 0.2549, 0.2489, 0.5367], ["O", "2a", 0, 0.3242, 0.5529], ["O", "2b", 0.5, 0.1512, 0.4994], ["O", "4c", 0.2118, 0.0429, 0.244], ["O", "4c", 0.3031, 0.4548, 0.8301]], "relaxed_in": "r²SCAN", "starting_structure": "a calculated one from the Alexandria database"}, "values": {"electronic_permittivity": 3.87, "refractive_index": 1.97, "principal_refractive_indices": [1.962, 1.968, 1.971], "birefringence": 0.008, "reflectance_below_the_gap": 0.106, "electronic_polarisability_Å3_per_formula_unit": 15.4, "electronic_permittivity_tensor": [[3.85, 0, 0], [0, 3.88, 0], [0, 0, 3.87]], "born_charges_e": [{"site": "Sr", "mean": 2.46, "tensor": [[2.42, 0, 0], [0, 2.52, -0.14], [0, -0.13, 2.45]]}, {"site": "Ca", "mean": 2.44, "tensor": [[2.42, 0, 0], [0, 2.48, -0.1], [0, -0.14, 2.41]]}, {"site": "Hf", "mean": 5.47, "tensor": [[5.44, -0.29, -0.17], [0.43, 5.46, 0.3], [-0.08, -0.19, 5.49]]}, {"site": "O1", "mean": -2.64, "tensor": [[-4.13, 0, 0], [0, -2.0, 0.03], [0, 0.09, -1.79]]}, {"site": "O2", "mean": -2.63, "tensor": [[-4.19, 0, 0], [0, -1.96, 0.02], [0, 0.11, -1.75]]}, {"site": "O3", "mean": -2.66, "tensor": [[-1.87, 0.02, -0.09], [0.02, -2.99, -1.16], [-0.09, -1.21, -3.1]]}, {"site": "O4", "mean": -2.62, "tensor": [[-1.83, 0, -0.08], [0, -2.99, -1.14], [-0.08, -1.15, -3.06]]}]}, "ground_state": {"method": "r²SCAN", "program": "dft", "energy_above_hull_meV_per_atom": 10, "magnetic_order": "none"}, "notes_on_the_results": {"notes": ["Those differ slightly, which adds to the error of any difference between the runs, and can by itself fail a check.", "The field's k-mesh was a little too coarse. So HSE06's response is corrected by two thirds of the change that r²SCAN shows from that mesh to a converged one, since HSE06's electronic permittivity changed by about that share in our tests. Uncorrected, the mean electronic permittivity is 3.85."]}, "run_times": {"this_property": ["HSE06 single point (20 atoms, 12 k-points): 23 s on 16 vCPUs (Intel Xeon).", "HSE06 DFPT permittivity and Born charges with their ground state (20 atoms, 12 k-points): 12 min on 16 vCPUs (Intel Xeon).", "r²SCAN DFPT permittivity and Born charges with their ground state (20 atoms, 12 k-points): 4.7 min on 4 vCPUs (Intel Xeon).", "r²SCAN DFPT permittivity and Born charges with their ground state (20 atoms, 36 k-points, further k-points of its own for the field's response): 27 s on 16 vCPUs (Intel Xeon).", "Together these used 3.8 vCPU-hours."]}}